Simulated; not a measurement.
{"formula": "BaB2S4", "space_group": "R-3", "property": "spin–orbit splittings at the band edges", "method": {"name": "r²SCAN with spin–orbit coupling", "program": "dft", "known_error": "In our tests on 11 semiconductors with no atom heavier than tellurium, r²SCAN's split-off energies were typically 5% under the measured ones (in Carrier and Wei, arXiv:cond-mat/0403409), while its gaps are usually too narrow, and its spin splittings have had only one test against measurement (Sakano et al., arXiv:1205.3005)."}, "notes": ["The bands, and so the gap, were made self-consistent with spin–orbit coupling, with no atom moved.", "The crystal has an inversion, which with time reversal keeps every level twofold, so no band's spins are split.", "Coordinates of k are in the reciprocal axes of the conventional cell.", "The remaining notes are on the crystal's structure and ground state.", "The gap in r²SCAN+rVV10 is typically 20 to 30% too narrow, by our tests."], "caution": "The crystal's structure or ground state is in some doubt; see the notes after the results.", "structure": {"cell": {"a": 8.825, "c": 22.445}, "sites": [["Ba", "3a", 0, 0, 0], ["Ba", "6c", 0, 0, 0.1998], ["B", "18f", 0.0328, 0.2133, 0.5806], ["S", "18f", 0.0347, 0.2274, 0.415], ["S", "18f", 0.0357, 0.2775, 0.9052]], "relaxed_in": "r²SCAN+rVV10", "starting_structure": "a guess, made by putting other elements into another crystal's structure, and relaxing or resizing it with learned potentials"}, "values": {"r²SCAN_gap_without_the_coupling_eV": 3.2, "r²SCAN_gap_with_the_coupling_eV": 3.2, "valence_top_at": "near k = (0.67, −0.38, 0.17)", "conduction_bottom_at": "zone-boundary point k = (0, 0.5, 1)", "valence_spin_splitting_meV": 0, "valence_spin_splitting_coefficient_α_eV_Å": 0, "conduction_spin_splitting_meV": 0, "conduction_spin_splitting_coefficient_α_eV_Å": 0}, "ground_state": {"method": "r²SCAN+rVV10", "program": "dft", "energy_above_hull_meV_per_atom": 34, "magnetic_order": "none"}, "notes_on_the_results": {"notes": ["Without the coupling, neither edge is a threefold level that lies clear of the other bands, so no split-off energy is given.", "The remaining notes are on the crystal's structure and ground state.", "The crystal lies 34 meV per atom above another structure of this formula, a measured one (COD 1510637) in space group Cc."]}, "run_times": {"this_property": ["r²SCAN single point (21 atoms, 25 k-points): 5 s on 4 vCPUs (AMD EPYC).", "r²SCAN single point (21 atoms, 98 k-points): 7 s on 16 vCPUs (AMD EPYC).", "r²SCAN single point with band energies, 3 runs (21 atoms, 25 k-points): from 7 s (bands at 30 k-points) to 10 s (bands at 45 k-points) on 16 vCPUs (AMD EPYC), summing to 26 s.", "r²SCAN+SOC single point with band energies (21 atoms, 25 k-points, with a search for the band edges over many further k-points): 22 s on 16 vCPUs (AMD EPYC).", "Together these used 15 vCPU-minutes."]}}